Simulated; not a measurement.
{"step": "cyclo[CCCCHCHCH]* → CCHCHCHCC*", "face": "tetragonal WSi₂(112)", "about": "Part of a network of reactions for the thermal atomic layer deposition of WSi2 on itself. The slab was cut from the crystal at rev-vdW-DF2's lattice (a = 3.226, c = 7.858 Å), and is 8.4 Å thick, with its lowest 57% of atoms held and Si outermost. In rev-vdW-DF2 it had the lowest surface energy of 19 endings of 9 low-index faces that aren't polar, each in its smallest cell, at chemical potentials midway between those of the film's equilibria with its two neighbouring solids. In rev-vdW-DF2's tests of this slab with Cl, CO and an adatom, a finer k-mesh than the energies' moved an energy of adsorption by up to 0.005 eV (0.3%), a wider cell (where the site was the same) by 0.04 eV (2.4%), and more held layers by 0.09 eV (5.5%), where the percentages are of those energies' mean size. Its outer atoms shift off their symmetric places, in patterns that lie within 0.02 eV a cell of one another. The film is taken to be this form of the crystal, though it may grow in another, or be amorphous.", "method": "Plane-wave PAW DFT in our DFT code. rev-vdW-DF2 made the structures and vibrations, from starts that learned potentials proposed, and r²SCAN+rVV10, optB88-vdW and RPBE are single points on those structures. optB88-vdW is close kin to rev-vdW-DF2, so their agreement shows little, and RPBE has no dispersion, so it binds large fragments too weakly. A star marks what is adsorbed. Each fragment is alone in its cell on a clean face, where a film that grows is crowded and rough. Energies are electronic, with no zero-point energy unless they say so. The slab is W24Si60, with its lowest 48 atoms held, in a cell of 1.24 nm² by 27.5 Å, with a dipole correction. Its k-mesh is 2×2 shifted for structures and 3×3 for energies, which are extrapolated from a Gaussian smearing of 0.2 eV. Each energy had a search for lower electronic states. rev-vdW-DF2's also tested for a magnet, and the other methods have spin only where it found one. Wavenumbers are with the slab held still, so by the reduced mass the stretch of a bond to one of its atoms is too low, by up to about half where that atom is much the lighter. Reactants and products are each at their lowest found, and apart, from runs that aren't among those timed here. Atoms count as bonded within 1.22 times the sum of their covalent radii plus 0.1 Å, and hollows of different stacking aren't told apart.", "search": "The learned potential PET-MAD began 18 scans and 40 guesses with the bonds half made, and refined the lowest, which it also tried at 24 other places. Another learned potential climbed from 32 copies of the lowest tops. DFT tried 3 of the lowest paths, and a lower one may exist. Moves between sites and conformers are taken to be faster than the step. One calculator jumped between all these structures, which is the likely cause of any warning on its trajectory's energy.", "known_errors": ["Against 15 barriers of small molecules on Ru, Rh, Ir and NiAl, derived from measurements (three are those of functionals that match molecular beams, one of them RPBE), the mean absolute error was 0.41 eV (46% of the mean size) in rev-vdW-DF2, 0.50 (55%) in r²SCAN+rVV10, 0.35 (39%) in optB88-vdW and 0.16 (18%) in RPBE. On average rev-vdW-DF2 put the 7 from the gas 0.56 eV (77%) too low, the 5 splittings on the surface 0.29 eV (31%) too low and the 3 recombinations 0.28 eV (22%) too high. In rev-vdW-DF2, 29 differences between them of over 0.2 eV (0.87 on average) were 58% off, and 86% had the right sign. So rev-vdW-DF2 missed our pass mark (0.2 eV and 25%, with differences under 50% off and 85% right in sign). RPBE met it. Trends between faces are barely tested. No measured case had a halogen, a precursor or a large ligand, or was on Mo or a silicide.", "A random 162 steps were searched again on PET-MAD alone, about three times as hard and from another seed. In rev-vdW-DF2 its top was over 0.1 eV lower (about 14% of a typical barrier) in 24, and that much higher in 11. Only 10 of the lower ones were converged saddles that lead to the products, and those were at most 0.5 eV lower.", "As a test of the program alone, VASP made r²SCAN+rVV10 single points on the same structures for 1099 steps of smaller fragments without spin. Its barriers differed from our DFT code's by a mean 0.004 eV (0.6% of their mean size), and by at most 0.03."], "outcome": "The top is a saddle that was converged on DFT's forces, with a negative curvature along its mode. DFT relaxations from its two sides gave the structures before and after it. Those could stop at 0.05 eV/Å, so either may be a shelf and no true minimum.", "top_above_the_reactants_eV": {"rev-vdW-DF2": 2.91, "r²SCAN+rVV10": 3.08, "optB88-vdW": 2.94, "RPBE": 3.05, "range": "0.17 eV, 6% of their mean size (0.17 eV without RPBE)"}, "reaction_energy_eV": {"rev-vdW-DF2": 0.82, "r²SCAN+rVV10": 0.83, "optB88-vdW": 0.9, "RPBE": 1.15, "range": "0.33 eV, 36% of their mean size (0.08 eV without RPBE)", "signs": "agree"}, "rates": {"about": "By transition-state theory, at kT/h over the highest in free energy of the top and the two sides, with no tunnelling, diffusion or count of equivalent paths. Where two fragments meet, a constant is per site, and is to be multiplied by both coverages. The adsorbate's atoms vibrate harmonically on a rigid slab, with imaginary modes and those under 50 cm⁻¹ raised to that, which understates the entropy of what is loosely bound.", "°C": [200, 300, 400], "forward": {"rev-vdW-DF2_zero_point_change_to_the_top_eV": -0.12, "rev-vdW-DF2_prefactor_over_the_top_at_300_°C_per_s": "1.8e+13", "log10_rate_constant_per_s": {"rev-vdW-DF2": [-16.5, -11.2, -7.5], "r²SCAN+rVV10": [-18.4, -12.8, -8.8], "optB88-vdW": [-16.9, -11.5, -7.8], "RPBE": [-18.0, -12.5, -8.6], "range": [1.9, 1.6, 1.3], "range_without_RPBE": [1.9, 1.6, 1.3]}}, "backward": {"rev-vdW-DF2_zero_point_change_to_the_top_eV": -0.03, "rev-vdW-DF2_prefactor_over_the_top_at_300_°C_per_s": "4.7e+13", "log10_rate_constant_per_s": {"rev-vdW-DF2": [-8.2, -4.3, -1.6], "r²SCAN+rVV10": [-10.0, -5.8, -2.9], "optB88-vdW": [-7.8, -4.0, -1.3], "RPBE": [-6.2, -2.7, -0.2], "range": [3.8, 3.1, 2.7], "range_without_RPBE": [2.2, 1.8, 1.6]}}}, "in_rev-vdW-DF2": {"apart": {"cyclo[CCCCHCHCH]*": "C to 1 Si (×3)", "CCHCHCHCC*": "C to 2 Si and 1 W; C to 1 W; C to 1 Si; C to 2 Si"}, "along_the_path": {"before": {"eV_against_the_top_on_the_structures_mesh": -2.17, "parting_C1–C9_Å": 1.45, "bonded": "C to 1 Si and 1 W; C to 1 Si (×2)"}, "top": {"eV_against_the_top_on_the_structures_mesh": 0.0, "parting_C1–C9_Å": 2.1, "bonded": "C to 2 Si and 1 W; C to 1 Si; C to 1 Si and 1 W"}, "after": {"eV_against_the_top_on_the_structures_mesh": -0.03, "parting_C1–C9_Å": 2.37, "bonded": "C to 2 Si and 1 W; C to 1 Si; C to 1 Si and 1 W"}}, "at_the_top": {"bonds_to_the_slab_Å": {"C1–Si(s)": [1.85, 2.25], "C1–W(s)": [2.1], "C2–Si(s)": [1.86], "C9–Si(s)": [1.79], "C9–W(s)": [2.35]}, "own_bonds_Å": {"C1–C2": 1.4, "C2–C3": 1.39, "C3–H4": 1.09, "C3–C5": 1.4, "C5–H6": 1.09, "C5–C7": 1.42, "C7–H8": 1.1, "C7–C9": 1.39}, "bader_charge_e": -2.69, "bader_charges_e": {"C1": -1.08, "C2": -0.67, "C3": 0.02, "H4": 0.04, "C5": -0.02, "H6": 0.02, "C7": 0.02, "H8": 0.03, "C9": -1.05}, "work_function_eV": {"clean": 4.63, "with_it": 4.31}, "d_band_centre_of_the_bonded_atoms_when_clean_eV": -0.31, "largest_move_of_a_slab_atom_Å": 0.51, "wavenumbers_cm-1": "152i 56 155 227 240 301 347 396 474 525 571 654 714 827 870 899 998 1057 1146 1235 1302 1330 1460 1495 3006 3064 3085", "structure_Å": "C1 0.00 0.00 0.51; C2 0.91 0.23 1.55; C3 0.62 0.11 2.90; H4 1.31 0.48 3.67; C5 -0.49 -0.66 3.24; H6 -0.78 -0.75 4.29; C7 -1.11 -1.58 2.34; H8 -1.77 -2.30 2.83; C9 -0.89 -1.83 0.99; W(s) 0.02 -1.33 -1.12; Si(s) -0.96 1.26 -0.45; Si(s) 2.23 0.16 0.25; Si(s) -1.41 -3.22 -0.02"}}, "run_times": ["a search for a fragment's poses with the learned potential PET-MAD (93 atoms): 754 s on 16 vCPUs (AMD EPYC).", "a search for a step's saddles with the learned potential PET-MAD (93 atoms): 1,018 s on 16 vCPUs (AMD EPYC).", "rev-vdW-DF2 search for a saddle and its ends in our DFT code, with the learned potential PET-MAD choosing the steps, 2 runs (93 atoms): 469 to 1,795 s each on 16 vCPUs (AMD EPYC, Intel Xeon).", "rev-vdW-DF2 relaxation of a slab in our DFT code (84 atoms): 26 s on 16 vCPUs (AMD EPYC).", "rev-vdW-DF2 single point on a slab in our DFT code, with a search for lower electronic states, 3 runs (84 to 93 atoms): 15 to 828 s each on 16 vCPUs (AMD EPYC, Intel Xeon).", "r²SCAN+rVV10 single point on a slab in our DFT code, with a search for lower electronic states, 2 runs (84 to 93 atoms): 90 to 600 s each on 16 vCPUs (AMD EPYC, Intel Xeon).", "optB88-vdW single point on a slab in our DFT code, with a search for lower electronic states, 2 runs (84 to 93 atoms): 30 to 62 s each on 16 vCPUs (AMD EPYC).", "RPBE single point on a slab in our DFT code, with a search for lower electronic states, 2 runs (84 to 93 atoms): 39 to 94 s each on 16 vCPUs (Intel Xeon).", "searches for saddles and their ends with a learned potential, and not DFT (93 atoms): 22 s on one shared H100.", "rev-vdW-DF2 force constants of an adsorbate by finite differences in our DFT code, 2 runs (93 atoms): 781 to 881 s each on 16 vCPUs (Intel Xeon)."]}